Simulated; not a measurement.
{"formula": "TlY2PuO8", "space_group": "Cmmm", "property": "magnetic ground state among collinear orders", "method": {"name": "r²SCAN", "program": "dft", "known_error": "On compounds of Ce, Yb and the actinides in our tests, it told rightly whether a magnet has a net moment or is an antiferromagnet in 29 of 41, and gave moments to 30 of 43 that have no magnetic order."}, "notes": ["The moments are spins alone, and a site's is that within a sphere whose radius is about 0.4 of its atom's shortest bond.", "A label such as O2 counts that element's sites, in the structure's order.", "The values with spin–orbit coupling rest on a further run, with no atom moved and the spins started along c. All the others leave it out. A small change in an actinide's spin doesn't show that the coupling matters little.", "A partly filled 5f shell has several states in r²SCAN, and a calculation can end in one that is up to 0.1 eV per atom above the lowest, with another gap and another ranking of the magnetic orders.", "The moments on plutonium are the spins alone, without the orbital moment, which opposes the spin and is usually as large or larger. The real moments on plutonium, and their order, may be quite different, or they may vanish.", "r²SCAN puts the filled 5f levels of plutonium too high and the empty ones too low, so the real gap may be much wider than r²SCAN's, as it was by 1.5 to 2 eV in our tests of three dioxides.", "With spin–orbit coupling a gap in r²SCAN is usually too narrow, so it needn't be nearer the real one than the gap without."], "caution": "Some of these results are doubtful; see the notes after them.", "structure": {"cell": {"a": 6.811, "b": 7.201, "c": 7.143}, "sites": [["Tl", "2a", 0, 0, 0], ["Y", "4l", 0, 0.5, 0.2491], ["Pu", "2d", 0, 0, 0.5], ["O", "4g", 0.2983, 0, 0], ["O", "4h", 0.2933, 0, 0.5], ["O", "8n", 0, 0.1878, 0.293]], "relaxed_in": "r²SCAN", "starting_structure": "a calculated one from the Alexandria database"}, "values": {"magnetic_order": "antiferromagnetic", "kind_of_order_is_decided_in_this_method": true, "net_moment_μB_per_formula_unit": 0.0, "site_moments_μB": {"Pu": [1.17, -1.17], "O2": [0.06, -0.06], "O3": [0.06, -0.06]}, "with_spin_orbit": {"sizes_of_spin_moments_μB": {"Pu": 1.08}}, "without_it_on_the_same_k_points": {"sizes_of_spin_moments_μB": {"Pu": 1.17}}, "list_of_orders": [{"order": "the ground state's order (spins opposed in half of the Pu–Pu pairs at 4.96 Å and all at 7.14 Å)", "energy_meV_per_magnetic_atom": -1.5}, {"order": "spins opposed in half of the Pu–Pu pairs at 4.96 Å and none at 7.14 Å", "energy_meV_per_magnetic_atom": -1.5}, {"order": "spins opposed in none of the Pu–Pu pairs at 4.96 Å and all at 7.14 Å", "energy_meV_per_magnetic_atom": 0.0}, {"order": "parallel spins", "energy_meV_per_magnetic_atom": 0}, {"order": "spins opposed in all of the Pu–Pu pairs at 4.96 Å and none at 7.14 Å", "energy_meV_per_magnetic_atom": 0.0}]}, "ground_state": {"method": "r²SCAN", "program": "dft", "energy_above_hull_meV_per_atom": 91}, "notes_on_the_results": {"notes": ["By their coarse meshes of k-points, the list's energies can be several meV off.", "Spins are opposed in half of the Pu–Pu pairs at 4.96 Å and in all at 6.81 Å. The spins form alternating (111) layers, 4.1 Å apart.", "This is the lowest state found from seven collinear starts. The list's distances and energies, per Pu, are from rougher runs with fewer k-points, on the structure relaxed from parallel spins. With the full k-points, and relaxed only where that promised a gain, this state lies 1.5 meV per Pu below parallel spins. Relaxing this order promised next to no gain, so its structure is the one to which the parallel start relaxed. The list leaves out further states, from 0.0 up."]}}